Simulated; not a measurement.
{"fragment": "MoOF", "formula": "MoOF", "covered_by": "C*, 10 in the cell, or 8.9 a nm²", "face": "Mo(110)", "about": "Part of a network of reactions for the thermal atomic layer deposition of Mo on itself. The slab was cut from the crystal at rev-vdW-DF2's lattice (a = 3.149 Å), and is 6.7 Å thick, with its lowest 50% of atoms held. In rev-vdW-DF2's tests of this slab with Cl, CO and an adatom, a finer k-mesh than the energies' moved an energy of adsorption by up to 0.03 eV (1.5%), a wider cell (where the site was the same) by 0.02 eV (0.8%), and more held layers by 0.02 eV (0.9%), where the percentages are of those energies' mean size. ", "method": "Plane-wave PAW DFT in our DFT code. rev-vdW-DF2 made the structures and vibrations, from starts that learned potentials proposed, and r²SCAN+rVV10, optB88-vdW and RPBE are single points on those structures. optB88-vdW is close kin to rev-vdW-DF2, so their agreement shows little. RPBE has no dispersion, so it binds large fragments too weakly, to the slab and to each other. A star marks what is adsorbed. Energies are electronic, with no zero-point energy unless they say so. PET-MAD ran with D3 dispersion. The slab is Mo64, with its lowest 32 atoms held, in a cell of 1.12 nm² by 22.5 Å, with a dipole correction. Its k-mesh is 2×2 shifted for structures and 3×3 for energies, which are extrapolated from a Gaussian smearing of 0.2 eV. Each energy had a search for lower electronic states. rev-vdW-DF2's also tested for a magnet, and the other methods have spin only where it found one. In a bond or a structure the slab's atoms are marked (s) and the layer's (l), and z is from the slab's highest atom under the layer alone. Atoms count as bonded within 1.22 times the sum of their covalent radii plus 0.1 Å, and hollows of different stacking aren't told apart. Wavenumbers are with the slab held still, so by the reduced mass the stretch of a bond to one of its atoms is too low, by up to about half where that atom is much the lighter. The layer is held still too, so the stretch of a heavy atom's bond to one of its light atoms can be several times too low. The layer's copies are spectators, and whatever the equation names is added to them. Every structure has that same count, which stay whole on the slab but are arranged anew, and its energy is taken against the layer alone, as its own search arranged it, which needn't be the lowest way. What is added can squeeze the spectators into the rest of a small cell, which can cost more than on a wide face at this coverage. Only a metal atom that is added, bare or in a complex, may bond to spectators, and not if one of its ligands is their like. Any other bond to one counts as another species, and so as another step. Whether such a layer would form, or last at a process's temperature, isn't tested here.", "the_layer_alone_in_rev-vdW-DF2": {"copies_by_their_bonds": {"C to 3 Mo": 3, "C to 5 Mo": 3, "C to 6 Mo": 2, "C to 4 Mo": 2}, "copies_under_a_slab_atom": 4, "it_rebuilds_the_face": "It moves atoms of the slab by up to about 1.5 Å."}, "known_errors": ["Against 9 binding energies of H, O and small molecules on Ru, Rh and Ir, derived from measurements, the mean absolute error was 0.33 eV (29% of the mean size) in rev-vdW-DF2, 0.49 (43%) in r²SCAN+rVV10, 0.33 (29%) in optB88-vdW and 0.29 (25%) in RPBE. In rev-vdW-DF2, all of them were too strong. RPBE's error is mostly that of NH₃ and two alkanes, which it binds too weakly or not at all. In rev-vdW-DF2, 7 differences between them of over 0.2 eV (0.61 on average) were 25% off, and 100% had the right sign. So rev-vdW-DF2 missed our pass mark (0.2 eV and 25%, with differences under 50% off and 85% right in sign). Trends between faces are barely tested. No measured case had a halogen, a precursor or a large ligand, or was on Mo or a compound.", "In all 26 whole reactions that were checked against tabulated enthalpies (of metal halides, carbonyls and RuO₄), all four methods put the way from the gaseous precursor to the film too far uphill, by a mean 1.6 to 1.9 eV a molecule (47% to 57% of the mean size). Their spread doesn't show this error, and how it's shared among the steps is unknown.", "That check is of clean faces. Among spectators only two values were checked, water's binding among O on Ru and CO's barrier to burning among O on Rh (with 0.44 of a layer, against the measured 0.5), and the mean absolute error was 0.18 eV (20% of the mean size) in rev-vdW-DF2, 0.33 (37%) in r²SCAN+rVV10, 0.18 (21%) in optB88-vdW and 0.27 (30%) in RPBE. These are too few for a pass.", "A lower arrangement may exist. A fragment that is no step's reactant has seldom had such a start.", "Of 161 random states and tops on covered faces, a search twice as long from another seed found one lower by over 0.1 eV for 29 (18%), by 1.12 eV at most, and only a higher one for 25. It found one for 1 of the 2 that had none.", "In 14 random cases with no spin in the narrower cells, VASP's r²SCAN+rVV10 gave the saddles' heights over their two ends within 0.008 eV of this program's on average (1.0% of their mean size), and 0.04 eV at worst."], "search": "The learned potential PET-MAD relaxed 56 starts, and then 32 changes to the lowest. Some were set aside, as it broke up (3 starts); two spectators came within bonding distance (2 starts). Another learned potential relaxed the lowest again. DFT relaxed 5 of the proposed structures.", "reaction": "MoOF(g) → MoOF*", "its_energy_eV": {"covered": {"rev-vdW-DF2": -6.53, "r²SCAN+rVV10": -6.49, "optB88-vdW": -6.32, "RPBE": -4.91, "range": "1.62 eV, 27% of their mean size (0.21 eV without RPBE)", "signs": "agree"}, "clean": {"rev-vdW-DF2": -5.6, "r²SCAN+rVV10": -5.58, "optB88-vdW": -5.54, "RPBE": -4.38}}, "rise_from_the_clean_face_eV": {"rev-vdW-DF2": -0.93, "r²SCAN+rVV10": -0.91, "optB88-vdW": -0.78, "RPBE": -0.53, "range": "0.40 eV, 51% of their mean size (0.15 eV without RPBE)", "signs": "agree"}, "in_rev-vdW-DF2": {"bonded": "Mo to 4 Mo; F to 2 Mo; O to 3 Mo; Mo to a spectator's C (×2)", "bonded_on_the_clean_face": "Mo to 4 Mo; O to 3 Mo", "bonds_to_the_slab_Å": {"Mo1–Mo(s)": [2.65, 2.66, 2.82, 2.84], "F2–Mo(s)": [2.17, 2.22], "O3–Mo(s)": [2.02, 2.06, 2.32]}, "own_bonds_Å": {"Mo1–F2": 2.49, "Mo1–O3": 2.37}, "bader_charge_e": -0.74, "bader_charges_e": {"Mo1": 1.09, "F2": -0.72, "O3": -1.1}, "work_function_eV": {"the_layer_alone": 5.08, "with_it": 4.77}, "wavenumbers_cm-1": "141 157 204 219 242 274 358 404 465", "to_the_nearest_spectators_Å": ["Mo1–C(l) 1.95", "Mo1–C(l) 1.96", "F2–C(l) 3.42"], "structure_Å": "Mo1 0.00 0.00 0.79; F2 -1.14 2.16 1.27; O3 -2.32 -0.46 0.61; Mo(s) 0.46 1.43 -1.41; Mo(s) 1.61 -1.24 -1.20; Mo(s) -2.17 1.27 -0.49; Mo(s) -1.17 -1.21 -1.26; Mo(s) -0.75 3.63 -0.28; Mo(s) -3.78 -1.37 -0.45; C(l) 0.19 -1.88 0.29; C(l) 1.75 0.53 0.06; C(l) -2.10 5.15 -0.11"}, "doubts": ["Some of these results are doubtful; see the notes after them."], "notes_on_the_results": {"doubts": ["MoOF*, with the layer, moves an atom of the slab by about 1.24 Å, so it doesn't simply lie on the face as that was cut.", "In rev-vdW-DF2 1 of 5 starts of MoOF* didn't stay as they were. The lowest of those became MoO* + F*, 0.04 eV below the given state, which may be short-lived."]}, "run_times": ["a search for a fragment's layers with the learned potential PET-MAD (82 atoms): 2,179 s on 16 vCPUs (AMD EPYC).", "anneals by molecular dynamics, and relaxations with a learned potential, and not DFT (74 atoms): 106 s on one shared H100.", "relaxations with a learned potential, and not DFT, 2 runs (74 to 77 atoms): 1 to 2 s each on one shared H100.", "rev-vdW-DF2 relaxation of a slab in our DFT code, 10 runs (74 to 77 atoms): 49 to 236 s each on 16 vCPUs (AMD EPYC, Intel Xeon).", "rev-vdW-DF2 single point on a slab in our DFT code, with a search for lower electronic states, 4 runs (74 to 77 atoms): 37 to 441 s each on 16 vCPUs (AMD EPYC).", "a search for a fragment's poses with the learned potential PET-MAD (67 atoms): 117 s on 16 vCPUs (AMD EPYC).", "a search for a fragment's poses among spectators with the learned potential PET-MAD (77 atoms): 324 s on 16 vCPUs (AMD EPYC).", "r²SCAN+rVV10 single point on a slab in our DFT code, with a search for lower electronic states, 2 runs (74 to 77 atoms): 177 to 615 s each on 16 vCPUs (AMD EPYC).", "optB88-vdW single point on a slab in our DFT code, with a search for lower electronic states, 2 runs (74 to 77 atoms): 43 to 126 s each on 16 vCPUs (AMD EPYC, Intel Xeon).", "RPBE single point on a slab in our DFT code, with a search for lower electronic states, 2 runs (74 to 77 atoms): 38 to 40 s each on 16 vCPUs (AMD EPYC).", "rev-vdW-DF2 force constants of an adsorbate by finite differences in our DFT code (77 atoms): 1,286 s on 16 vCPUs (Intel Xeon)."]}